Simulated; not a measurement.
{"formula": "RhV2Se4", "space_group": "C2/m", "property": "orbital make-up of the electronic states", "method": {"name": "r²SCAN, with Löwdin's projections of the states", "program": "our DFT code", "known_error": "In our tests on 61 crystals, our DFT code and VASP agreed within 0.05 eV on a centre and 1 point on a share nine times in ten, but another choice of orbitals often changes a share by 10 to 60% of itself, and typically moves a centre by 0.1 eV, or by 0.3 for an early metal's d and 0.7 for a metal's p."}, "notes": ["Our DFT code projects the states on free atoms' orbitals, made orthogonal by Löwdin's method, and our own script averages over energy, so counts and shares are approximate.", "A shell's centre is the mean energy of the middle 80% of its filled states, over all its element's atoms, and its marks are the means around their 10% and 90% points. Its count includes its share of the bonds, so a formally empty shell has one too.", "Energies are from the Fermi level, and states are counted down to −12 eV, or −17 for V 3d and Se 4p. A shell may have gaps between its marks, so its centre is a mean and needn't be a level. Weight in a distant band can pull a mark far out, and the centre too.", "Densities of states are of both spins, and are converged to about 5%, except beside narrow peaks and in dips. Those at the Fermi level are averaged over about 0.1 eV, so beside a steep edge they take in its tail.", "The rest of the states lies in shells that aren't named, such as most elements' outer s, or in no orbital, as between the atoms. Most metals' empty p shells aren't projected on, so their neighbours' counts and shares take in part of that weight.", "These states are calculated without spin–orbit coupling, which would split Se 4p.", "The remaining notes are on the crystal's structure and ground state.", "Without a U, r²SCAN can turn an insulating sulfide or selenide with moments into a metal, as r²SCAN did GaV₄S₈ in our tests, though most such metals had no gap in HSE06 either.", "r²SCAN can give a metal moments that are too large, or that the real one lacks, and can choose the wrong order."], "caution": "The crystal's structure or ground state is in some doubt; see the notes after the results.", "structure": {"cell": {"a": 12.921, "b": 3.592, "c": 6.288, "beta": 116.13}, "sites": [["Rh", "2a", 0, 0, 0], ["V", "4i", 0.2613, 0, 0.3037], ["Se", "4i", 0.1099, 0, 0.4436], ["Se", "4i", 0.365, 0, 0.0223]], "relaxed_in": "r²SCAN", "starting_structure": "a calculated one, made by putting other elements into a structure from the Materials Project or the Crystallography Open Database and relaxing it with the learned potential PET-OMat"}, "values": {"filled_shells": {"Rh 4d": {"electrons_per_atom": 8.0, "centre_eV": -2.89, "lower_mark_eV": -5.2, "upper_mark_eV": -1.1}, "V 3d": {"electrons_per_atom": 3.8, "centre_eV": -1.87, "lower_mark_eV": -5.1, "upper_mark_eV": -0.3}, "Se 4p": {"electrons_per_atom": 4.5, "centre_eV": -3.89, "lower_mark_eV": -5.9, "upper_mark_eV": -1.6}}, "states_at_the_fermi_level_per_eV_per_atom": 0.44, "mean_states_per_eV_per_atom_in_ranges_from_the_fermi_level": {"−1.5 to 0 eV": 0.66, "−0.3 to 0 eV": 0.48, "0 to 0.3 eV": 0.37, "0 to 1.5 eV": 0.51}, "shares_at_the_fermi_level_percent": {"V 3d": 55, "Se 4p": 21, "Rh 4d": 20, "the rest": 4}, "states_at_the_fermi_level_per_eV_per_atom_of_its_element": {"Rh 4d": 0.61, "V 3d": 0.85, "Se 4p": 0.16}}, "ground_state": {"method": "r²SCAN", "program": "our DFT code", "energy_above_hull_meV_per_atom": 42, "magnetic_order": "antiferromagnetic"}, "notes_on_the_results": {"notes": ["Within 1.5 eV of the Fermi level the density of states, per eV and atom and averaged over about 0.1 eV, is highest (1.17) at the lower end of that range. Within 1.5 eV of the Fermi level it is lowest (0.37) at +0.30 eV.", "The remaining notes are on the crystal's structure and ground state.", "In its magnetic order, a distortion strains the crystal by up to 0.3% and shifts atoms by up to 0.04 Å, which is averaged out in the structure that is given."]}, "run_times": {"this_property": ["Our DFT code, r²SCAN single point with density of states (14 atoms, 210 k-points, 1,440-point k-mesh for the density of states, spin-polarised): 2.7 min on 16 vCPUs (AMD EPYC)."]}}